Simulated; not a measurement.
{"material": "Ni₂B on O-terminated diamond(111)", "family": "contacts to diamond", "design": {"semiconductor": "diamond", "face": "(111)", "contact": "Ni2B", "termination": "O"}, "name": "Ni₂B on O-terminated diamond(111)", "semiconductor": "diamond", "semiconductor_face": "(111)", "contact": "Ni2B", "contact_structure": "relaxed from COD 1511265", "contact_space_group": "I4/mcm", "spin": "none, so any magnetic order is left out", "terminating_element": "O", "segregated_element": null, "method": "Periodic cells of alternating semiconductor and contact, each with two interfaces and its own orientation of the contact, which takes the strain. The learned potential PET-MAD chose each cell's endings and arrangement. Our DFT code then relaxed all but the semiconductor's middle in r²SCAN (PAW, 480 eV). A barrier joins r²SCAN's Fermi level to the bulk's HSE06 band edges through the electrostatic potential in that middle, with spin–orbit coupling in the valence edge. It and the interface energy are means of the cell's two interfaces. The interface energy is against the bulk semiconductor and the strained contact, whose strain energy is the learned potential's, at the chemical potentials given, which are in the middle of any range that is left free, and against the pure element for any added atoms. That with no reservoir has each cell at the potentials that favour it least, of those that the two crystals allow. A relaxation has settled once its forces are under 0.12 eV/Å and the next step promises under 0.03 eV, or once they are under 0.35 eV/Å and two steps have gained under 0.03 eV.", "check_against_measurements": {"summary": "This method failed its comparison with measurements on such contacts. Against published hole barriers of 38 contacts on bare or terminated diamond, it was 0.62 eV off (root mean square), and 0.31 eV too high on average. The difference between two contacts or terminations was 0.66 eV off, which ties with the 0.67 eV of predicting none. Compounds and interface energies are unchecked. That comparison came before terminated faces were made to keep their order, and a rerun of most of those cases was no better. The calculated gap is 5.30 eV, against a measured 5.47 (as quoted by Baumann and Nemanich, Journal of Applied Physics 83, 2072, 1998). So these values are this method's, and aren't known to be a real contact's.", "properties": {}}, "notes": ["with one cell, the barrier is that of the arrangement found, and another search could give a different one", "the interface energy includes the added atoms' binding, against their own gas or crystal, so it can be negative", "every interface is clean and at 0 K; the search lets the outer 3 to 4 Å of each crystal mix, which for a reactive metal can take up most or all of the contact, as that may be only 11 Å thick", "the search is short and can miss the lowest arrangement, and the barriers have no image lowering or band bending", "the k-mesh is shifted to leave out the zone's centre, so states at a band's very edge aren't sampled; a negative barrier means that the Fermi level lies in the band, and its size is rough", "VASP supplied the band edges' small steps from the k-mesh to the true extrema, and the spin–orbit shift", "each face has one terminating atom for each of its outer atoms, and the search favoured arrangements that keep that layer on it under the contact"], "electron_barrier_eV": 2.28, "hole_barrier_eV": 3.01, "hse06_band_gap_eV": 5.3, "interface_energy_J_per_m2": -3.65, "interface_energy_with_no_reservoir_J_per_m2": -3.33, "values_are": "means over the cells", "cells_without_a_result": 0, "barrier_standard_error_eV": 0.52, "barrier_standard_error_is": "from the 0.52 eV by which such a contact's cells usually scatter", "chemical_potentials_against_the_elements_eV": {"C": 0.0, "Ni": -0.22, "B": -0.43}, "cells": [{"contact_face": "(100)", "contact_strains_percent": [3.5, 2.2], "area_angstrom2": 22.0, "formula": "C72B12Ni20O8", "electron_barrier_eV": 2.28, "hole_barrier_eV": 3.01, "interface_energy_J_per_m2": -3.65, "rough_electron_barriers_at_the_semiconductors_upper_and_lower_faces_from_the_field_in_its_middle_eV": [2.04, 2.53], "k_mesh": [6, 6, 1], "largest_force_eV_per_angstrom": 0.329, "relaxation_settled": true, "thickest_mixed_layer_angstrom": 0.0, "contact_atoms": 32, "contact_atoms_over_3.6_angstrom_from_the_semiconductors": 28, "structure_from_the_learned_potential": {"lattice_angstrom": [[0.0, 4.361, 0.0], [-5.035, 0.0, 0.0], [0.016, -0.254, 34.059]], "species": ["Ni", "Ni", "B", "B", "Ni", "Ni", "Ni", "Ni", "B", "B", "O", "O", "O", "O", "C", "C", "C", "C", "C", "C", "C", "C", "C", "C", "C", "C", "C", "C", "C", "C", "C", "C", "C", "C", "C", "C", "C", "C", "C", "C", "C", "C", "C", "C", "C", "C", "C", "C", "C", "C", "C", "C", "C", "C", "C", "C", "C", "C", "C", "C", "C", "C", "C", "C", "C", "C", "C", "C", "C", "C", "C", "C", "C", "C", "C", "C", "C", "C", "C", "C", "C", "C", "C", "C", "C", "C", "O", "O", "O", "O", "B", "B", "Ni", "Ni", "Ni", "Ni", "B", "B", "Ni", "Ni", "Ni", "Ni", "B", "B", "Ni", "Ni", "Ni", "Ni", "B", "B", "Ni", "Ni"], "cartesian_positions_angstrom": [[-2.754, 4.03, -14.254], [-1.053, 1.849, -14.254], [-4.416, 2.945, -13.45], [-4.428, 0.764, -13.451], [-2.78, 1.848, -12.597], [-1.027, 4.027, -12.598], [-0.134, 1.861, -11.949], [-3.673, 4.042, -11.948], [-3.091, 1.816, -10.622], [-0.699, 3.993, -10.621], [-0.089, 2.968, -9.905], [-3.698, 0.787, -9.909], [-1.221, 0.678, -9.892], [-2.563, 2.861, -9.896], [-0.025, 2.923, -8.478], [-3.751, 0.741, -8.482], [-1.235, 0.708, -8.472], [-2.533, 2.888, -8.476], [-3.782, 3.637, -7.982], [-5.024, 1.459, -7.982], [-1.271, 3.629, -7.95], [-2.504, 1.447, -7.959], [-3.783, 3.632, -6.427], [-5.035, 1.454, -6.429], [-1.267, 3.629, -6.412], [-2.513, 1.449, -6.42], [-0.003, -0.001, -5.91], [-3.778, 2.176, -5.911], [-2.523, 4.358, -5.904], [-1.259, 2.178, -5.905], [-5.039, 4.359, -4.369], [-2.521, -0.005, -4.366], [-3.782, 2.177, -4.371], [-1.259, 2.175, -4.37], [-3.78, 0.723, -3.854], [-0.004, 2.906, -3.854], [-1.262, 0.723, -3.853], [-2.521, 2.901, -3.855], [-3.777, 0.727, -2.313], [0.0, 2.907, -2.313], [-1.259, 0.727, -2.313], [-2.518, 2.907, -2.313], [-2.518, 1.454, -1.799], [-3.777, 3.634, -1.799], [0.0, 1.454, -1.799], [-1.259, 3.634, -1.799], [-2.518, 1.454, -0.257], [-3.777, 3.634, -0.257], [0.0, 1.454, -0.257], [-1.259, 3.634, -0.257], [-1.259, 2.18, 0.257], [-2.518, 4.361, 0.257], [-3.777, 2.18, 0.257], [0.0, 4.361, 0.257], [-1.259, 2.18, 1.799], [-2.518, 4.361, 1.799], [-3.777, 2.18, 1.799], [0.0, 4.361, 1.799], [0.0, 2.907, 2.313], [-1.259, 0.727, 2.313], [-2.518, 2.907, 2.313], [-3.777, 0.727, 2.313], [-0.003, 2.906, 3.854], [-1.258, 0.728, 3.853], [-2.522, 2.908, 3.853], [-3.777, 0.729, 3.856], [-1.263, 3.636, 4.362], [-3.779, 3.636, 4.363], [-0.001, 1.453, 4.365], [-2.515, 1.453, 4.361], [-2.518, 1.455, 5.902], [-5.039, 1.454, 5.903], [-3.778, 3.638, 5.9], [-1.261, 3.635, 5.901], [-0.003, 4.357, 6.41], [-3.777, 2.178, 6.403], [-2.518, 0.004, 6.417], [-1.261, 2.186, 6.416], [-5.046, 4.36, 7.953], [-3.778, 2.177, 7.944], [-2.518, 0.003, 7.973], [-1.268, 2.181, 7.971], [-3.791, 0.719, 8.438], [-5.029, 2.897, 8.435], [-2.533, 2.916, 8.477], [-1.255, 0.74, 8.481], [-2.571, 2.972, 9.902], [-1.21, 0.79, 9.905], [-3.871, 0.66, 9.926], [-4.951, 2.836, 9.922], [-0.101, 1.424, 10.524], [-3.682, 3.603, 10.518], [-2.647, 1.625, 11.918], [-1.125, 3.807, 11.918], [-0.196, 1.597, 12.544], [-3.58, 3.775, 12.542], [-1.892, 0.517, 13.39], [-1.887, 2.699, 13.39], [-3.544, 1.596, 14.22], [-0.231, 3.777, 14.221], [-2.758, 3.779, 14.97], [-1.017, 1.599, 14.97], [-4.407, 0.507, 15.797], [-4.407, 2.69, 15.798], [-1.017, 3.78, 16.62], [-2.758, 1.599, 16.619], [-0.243, 1.598, 17.386], [-3.53, 3.779, 17.387], [-1.889, 2.686, 18.214], [-1.888, 0.509, 18.214], [-3.537, 1.596, 19.02], [-0.239, 3.776, 19.021]]}, "structure_relaxed_in_r2scan": {"lattice_angstrom": [[0.0, 4.361, 0.0], [-5.035, 0.0, 0.0], [0.008, -0.262, 34.09]], "species": ["Ni", "Ni", "B", "B", "Ni", "Ni", "Ni", "Ni", "B", "B", "O", "O", "O", "O", "C", "C", "C", "C", "C", "C", "C", "C", "C", "C", "C", "C", "C", "C", "C", "C", "C", "C", "C", "C", "C", "C", "C", "C", "C", "C", "C", "C", "C", "C", "C", "C", "C", "C", "C", "C", "C", "C", "C", "C", "C", "C", "C", "C", "C", "C", "C", "C", "C", "C", "C", "C", "C", "C", "C", "C", "C", "C", "C", "C", "C", "C", "C", "C", "C", "C", "C", "C", "C", "C", "C", "C", "O", "O", "O", "O", "B", "B", "Ni", "Ni", "Ni", "Ni", "B", "B", "Ni", "Ni", "Ni", "Ni", "B", "B", "Ni", "Ni", "Ni", "Ni", "B", "B", "Ni", "Ni"], "cartesian_positions_angstrom": [[-2.734, 3.994, -14.261], [-1.055, 1.813, -14.262], [-4.41, 2.909, -13.496], [-4.416, 0.728, -13.497], [-2.754, 1.805, -12.566], [-1.035, 3.984, -12.567], [-0.098, 1.816, -11.978], [-3.692, 3.998, -11.977], [-3.068, 1.794, -10.622], [-0.705, 3.97, -10.625], [-0.068, 2.961, -9.892], [-3.708, 0.783, -9.893], [-1.214, 0.665, -9.881], [-2.554, 2.85, -9.878], [-0.019, 2.92, -8.477], [-3.75, 0.738, -8.478], [-1.24, 0.702, -8.474], [-2.532, 2.883, -8.471], [-3.779, 3.634, -7.977], [-5.028, 1.454, -7.977], [-1.266, 3.623, -7.951], [-2.504, 1.443, -7.952], [-3.782, 3.635, -6.428], [-5.031, 1.458, -6.425], [-1.264, 3.629, -6.416], [-2.514, 1.444, -6.421], [-0.002, 0.002, -5.912], [-3.77, 2.18, -5.914], [-2.522, 4.355, -5.908], [-1.261, 2.176, -5.909], [-5.038, 4.363, -4.367], [-2.519, -0.003, -4.368], [-3.778, 2.179, -4.37], [-1.255, 2.181, -4.367], [-3.776, 0.725, -3.856], [0.002, 2.909, -3.853], [-1.261, 0.727, -3.855], [-2.519, 2.906, -3.856], [-3.777, 0.727, -2.313], [0.0, 2.907, -2.313], [-1.259, 0.727, -2.313], [-2.518, 2.907, -2.313], [-2.518, 1.454, -1.799], [-3.777, 3.634, -1.799], [0.0, 1.454, -1.799], [-1.259, 3.634, -1.799], [-2.518, 1.454, -0.257], [-3.777, 3.634, -0.257], [0.0, 1.454, -0.257], [-1.259, 3.634, -0.257], [-1.259, 2.18, 0.257], [-2.518, 4.361, 0.257], [-3.777, 2.18, 0.257], [0.0, 4.361, 0.257], [-1.259, 2.18, 1.799], [-2.518, 4.361, 1.799], [-3.777, 2.18, 1.799], [0.0, 4.361, 1.799], [0.0, 2.907, 2.313], [-1.259, 0.727, 2.313], [-2.518, 2.907, 2.313], [-3.777, 0.727, 2.313], [0.001, 2.91, 3.855], [-1.261, 0.725, 3.856], [-2.514, 2.904, 3.858], [-3.778, 0.728, 3.855], [-1.257, 3.635, 4.376], [-3.773, 3.635, 4.37], [-0.003, 1.455, 4.37], [-2.518, 1.451, 4.373], [-2.515, 1.447, 5.915], [-5.037, 1.445, 5.915], [-3.771, 3.626, 5.916], [-1.26, 3.627, 5.917], [0.0, 4.348, 6.43], [-3.775, 2.168, 6.428], [-2.513, -0.001, 6.438], [-1.261, 2.178, 6.437], [-5.037, 4.347, 7.97], [-3.775, 2.166, 7.968], [-2.514, -0.004, 7.985], [-1.261, 2.174, 7.984], [-3.783, 0.707, 8.469], [-5.029, 2.887, 8.469], [-2.528, 2.909, 8.492], [-1.248, 0.728, 8.495], [-2.553, 2.96, 9.896], [-1.214, 0.784, 9.898], [-3.866, 0.644, 9.924], [-4.946, 2.826, 9.923], [-0.152, 1.459, 10.565], [-3.618, 3.636, 10.561], [-2.617, 1.541, 11.978], [-1.156, 3.722, 11.977], [-0.183, 1.525, 12.526], [-3.591, 3.706, 12.524], [-1.891, 0.449, 13.467], [-1.882, 2.63, 13.467], [-3.555, 1.543, 14.254], [-0.218, 3.723, 14.254], [-2.762, 3.724, 15.0], [-1.012, 1.544, 15.0], [-4.404, 0.458, 15.839], [-4.405, 2.638, 15.839], [-1.023, 3.732, 16.651], [-2.75, 1.551, 16.651], [-0.236, 1.551, 17.417], [-3.537, 3.732, 17.417], [-1.886, 2.642, 18.233], [-1.887, 0.461, 18.233], [-3.533, 1.553, 19.052], [-0.24, 3.733, 19.051]]}}], "notes_on_the_results": {"notes": ["the search could add or remove atoms at the chemical potentials given, as if from a reservoir, and the interface energy includes what that gained; had the two crystals been their only source, with pure elements left over, the same cells would give −3.33 J/m², or less if those elements reacted in turn"]}, "run_times": ["structure search with the learned potential PET-MAD (112 atoms): 1,014 s on 16 vCPUs (AMD EPYC).", "r²SCAN relaxation in our DFT code (112 atoms): 163 s on 16 vCPUs (AMD EPYC).", "r²SCAN single point in our DFT code (112 atoms): 460 s on 16 vCPUs (AMD EPYC)."]}